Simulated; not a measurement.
{"formula": "YF3", "space_group": "Pnma", "property": "relaxed structure and ground state", "method": {"name": "PBE", "program": "VASP 6.6.1", "in_general": "The crystal is relaxed with density functional theory in VASP, a plane-wave PAW code, using PBE, a GGA functional, with spin. DFT starts from a learned potential's guess (PET-MAD or PET-OMat) where that lies near the starting structure, and from the starting structure too where the guess goes far. A few collinear magnetic orders are tried wherever a moment survives, and the relaxation keeps the starting symmetry unless such an order lowers it. All this is at 0 K, for perfectly ordered crystals, without zero-point energy, spin–orbit coupling, a Hubbard U or long-range dispersion forces. VASP gives the energies, forces and stresses, and our own optimiser moves the atoms and the cell, with the stress corrected for the finite cutoff."}, "values": {"volume_Å3_per_atom": 12.97, "density_g_per_cm3": 4.67, "formation_energy_eV_per_atom": -4.116, "band_gap_eV": 7.61, "least_direct_gap_eV": 7.64, "magnetic_order": "none"}, "structure": {"cell": {"a": 6.18, "b": 6.922, "c": 4.851}, "sites": [["Y", "4c", 0.138, 0.25, 0.0354], ["F", "4c", 0.4634, 0.25, 0.8629], ["F", "8d", 0.1593, 0.5645, 0.845]], "relaxed_in": "PBE", "starting_structure": "a measured one from the Crystallography Open Database", "before_relaxation": {"space_group": "Pnma", "cell": {"a": 6.353, "b": 6.85, "c": 4.393}, "sites": [["Y", "4c", 0.134, 0.25, 0.059], ["F", "4c", 0.472, 0.25, 0.899], ["F", "8d", 0.165, 0.56, 0.863]]}}, "measured": ["Measured at an unlisted temperature: a = 6.353 Å, b = 6.850 Å and c = 4.393 Å (Zalkin and Templeton, Journal of the American Chemical Society 75, 2453, 1953; COD 4124705). The relaxed volume is 8.6% larger. In the measured cell, the relaxed fractional coordinates put every atom within 0.17 Å of its measured place."], "notes_on_the_results": {"notes": ["Relaxed YF₃: space group Pnma, 16 atoms in the primitive cell, 12.97 Å³ per atom, 4.67 g/cm³", "Neighbours: Y has 8 F at 2.18 to 2.37 Å [1 more F at 3.11 Å]. F1 has 2 Y at 2.18 and 2.21 Å (142° apart). F2 has 3 Y (1 at 2.31, 1 at 2.34 and 1 at 2.37 Å). The shortest Y–Y distance is 3.73 Å.", "Formation energy: −4.116 eV per atom, from hcp Y (space group P6_3/mmc) and F₂ molecules.", "Magnetism: no moments survive from a start with parallel spins.", "Band gap (PBE): 7.61 eV, indirect, from the zone-boundary point k = (0, 0, 0.5) to Γ. The least direct gap is 7.64 eV, at Γ. Here k is in the reciprocal axes of the conventional cell."]}, "run_times": {"this_calculation": ["VASP, PBE single point, 2 runs (16 atoms): 45 s (24 k-points, spin-polarised, light settings) and 54 s (120 k-points) on 32 vCPUs (AMD EPYC).", "The learned potential PET-OMat, finite-difference Hessian to precondition DFT's relaxation, 2 runs (16 atoms): 8 to 10 s each on 4 vCPUs (AMD EPYC).", "VASP, PBE relaxation, 2 runs (16 atoms, 24 k-points): 59 s (3 steps) and 6.5 min (13 steps) on 32 vCPUs (AMD EPYC).", "VASP, PBE single point with band energies (16 atoms, 48 k-points, bands at 81 k-points): 70 s on 32 vCPUs (AMD EPYC).", "Together these used 5.5 vCPU-hours."]}}